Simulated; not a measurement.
{"formula": "C11H13F3O7", "space_group": "P2_1", "property": "spin–orbit splittings at the band edges", "method": {"name": "r²SCAN with spin–orbit coupling", "program": "dft", "known_error": "In our tests on 11 semiconductors with no atom heavier than tellurium, r²SCAN's split-off energies were typically 5% under the measured ones (in Carrier and Wei, arXiv:cond-mat/0403409), while its gaps are usually too narrow, and its spin splittings have had only one test against measurement (Sakano et al., arXiv:1205.3005)."}, "notes": ["The bands, and so the gap, were made self-consistent with spin–orbit coupling, with no atom moved.", "Coordinates of k are in the reciprocal axes of the conventional cell.", "The remaining notes are on the crystal's structure and ground state.", "In a crystal of molecules, the gap in r²SCAN+rVV10 was typically 35 to 45% narrower than by G₀W₀ in our tests."], "structure": {"cell": {"a": 5.483, "b": 13.574, "c": 8.95, "beta": 103.07}, "sites": [["C", "2a", -0.0011, 0, 0.4456], ["C", "2a", -0.0105, 0.1728, 0.4332], ["C", "2a", 0.0274, 0.9903, 0.2815], ["C", "2a", 0.0251, 0.1762, 0.2694], ["C", "2a", 0.0935, 0.8285, 0.1954], ["C", "2a", 0.089, 0.339, 0.1856], ["C", "2a", 0.1474, 0.0818, 0.2319], ["C", "2a", 0.2526, 0.0864, 0.8403], ["C", "2a", 0.2926, 0.7542, 0.1933], ["C", "2a", 0.2903, 0.4122, 0.1827], ["C", "2a", 0.323, 0.0791, 0.0103], ["H", "2a", 0.1584, 0.6865, 0.8072], ["H", "2a", 0.2072, 0.1634, 0.8122], ["H", "2a", 0.1566, 0.4771, 0.7928], ["H", "2a", 0.1782, 0.9953, 0.5295], ["H", "2a", 0.2196, 0.6961, 0.1117], ["H", "2a", 0.0887, 0.0417, 0.7929], ["H", "2a", 0.221, 0.4689, 0.0978], ["H", "2a", 0.3475, 0.0831, 0.2855], ["H", "2a", 0.3434, 0.4453, 0.2969], ["H", "2a", 0.3542, 0.7233, 0.3084], ["H", "2a", 0.4544, 0.7893, 0.1641], ["H", "2a", 0.4099, 0.0651, 0.7925], ["H", "2a", 0.4552, 0.3766, 0.1588], ["O", "2a", 0.1333, 0.8506, 0.8624], ["O", "2a", 0.128, 0.5887, 0.5346], ["O", "2a", 0.127, 0.3202, 0.8626], ["O", "2a", 0.1153, 0.0781, 0.0687], ["O", "2a", 0.1927, 0.91, 0.2745], ["O", "2a", 0.1904, 0.2546, 0.2548], ["O", "2a", 0.4665, 0.5779, 0.9112], ["F", "2a", 0.1515, 0.7485, 0.5389], ["F", "2a", 0.1521, 0.427, 0.5229], ["F", "2a", 0.2176, 0.1817, 0.5336]], "relaxed_in": "r²SCAN+rVV10", "starting_structure": "a measured one from the Crystallography Open Database"}, "values": {"r²SCAN_gap_without_the_coupling_eV": 5.58, "r²SCAN_gap_with_the_coupling_eV": 5.58, "valence_top_at": "zone-boundary point k = (0, 0, 0.5)", "conduction_bottom_at": "zone-boundary point k = (0.5, 0, 0)", "valence_spin_splitting_meV": 0, "valence_spin_splitting_coefficient_α_eV_Å": "under 0.05", "conduction_spin_splitting_meV": 0, "conduction_spin_splitting_coefficient_α_eV_Å": "under 0.05"}, "ground_state": {"method": "r²SCAN+rVV10", "program": "dft", "energy_above_hull_meV_per_atom": 235, "magnetic_order": "none"}, "notes_on_the_results": {"notes": ["Without the coupling, neither edge is a threefold level that lies clear of the other bands, so no split-off energy is given.", "Spins at the valence edge: the band's two branches lie within 1 meV of each other. Near the zone-boundary point k = (0, 0, 0.5) they have no splitting that is linear in k, or one with a coefficient under 0.05 eV Å.", "Spins at the conduction edge: the band's two branches lie within 1 meV of each other. Near the zone-boundary point k = (0.5, 0, 0) they have no splitting that is linear in k, or one with a coefficient under 0.05 eV Å.", "The remaining notes are on the crystal's structure and ground state.", "Its volume ends 7% smaller than in the measured structure from which it began. The calculation leaves out thermal and zero-point expansion."]}, "run_times": {"this_property": ["r²SCAN single point, 2 runs (68 atoms): 20 s (16 k-points) and 52 s (72 k-points) on 16 vCPUs (Intel Xeon).", "r²SCAN single point with band energies, 3 runs (68 atoms, 16 k-points): from 39 s (bands at 43 k-points) to 95 s (bands at 93 k-points) on 16 vCPUs (Intel Xeon), summing to 3.2 min.", "r²SCAN+SOC single point with band energies (68 atoms, 16 k-points, with a search for the band edges over many further k-points): 4.0 min on 16 vCPUs (Intel Xeon).", "Together these used 2.2 vCPU-hours."]}}